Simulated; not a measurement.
{"formula": "NaBaSbS3", "space_group": "P2_1/c", "property": "Bader charges", "method": {"name": "r²SCAN+rVV10, with Bader's analysis of the density", "program": "our DFT code", "known_error": "In our tests on over 100 crystals, our DFT code's and VASP's mean charges of an element differed by 0.01 e in the median, and by about 0.3 e at most, in perchlorates, where our DFT code's match a calculation with all the electrons."}, "notes": ["A Bader charge is not an oxidation state: in a salt it's usually smaller, and in an alloy it also counts how the atoms share the space.", "Our own script averages the atoms' charges, and gives any maximum of the density on a bond between two like atoms of a non-metal or metalloid to those atoms.", "The values leave out spin–orbit coupling.", "The remaining notes are on the crystal's structure and ground state.", "The gap in r²SCAN+rVV10 is typically 20 to 30% too narrow, by our tests."], "values": {"mean_charges_e": {"Na": 0.86, "Ba": 1.49, "Sb": 1.11, "S": -1.16}, "mean_basin_volumes_Å3": {"Na": 10.2, "Ba": 26.4, "Sb": 24.9, "S": 33.4}}, "structure": {"cell": {"a": 6.059, "b": 14.215, "c": 7.785, "beta": 105.29}, "sites": [["Na", "4e", 0.2471, 0.2098, 0.0674], ["Ba", "4e", 0.3319, 0.5816, 0.7266], ["Sb", "4e", 0.127, 0.5976, 0.1656], ["S", "4e", 0.1946, 0.0421, 0.8581], ["S", "4e", 0.2414, 0.7175, 0.3924], ["S", "4e", 0.2866, 0.1199, 0.3901]], "relaxed_in": "r²SCAN+rVV10", "starting_structure": "a measured one from the Crystallography Open Database"}, "ground_state": {"method": "r²SCAN+rVV10", "program": "our DFT code", "energy_above_hull_meV_per_atom": 0, "magnetic_order": "none"}, "run_times": {"this_property": ["Our DFT code, r²SCAN+rVV10 single point with Bader charges (24 atoms, 72 k-points): 29 s on 16 vCPUs (AMD EPYC)."]}}